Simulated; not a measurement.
{"formula": "CeVO3", "space_group": "P2_1/c", "property": "effective masses", "method": {"name": "r²SCAN+U without spin–orbit coupling or phonons, as the bare bands' conductivity masses, averaged over each edge's carriers at 300 K", "program": "The DFT code and BoltzTraP2 26.3.1"}, "notes": ["A carrier's mass is the harmonic mean over directions.", "The distance to the next band is the least at one k-point, among the states within 0.1 eV of the edge.", "The masses are averaged over magnetic domains.", "A density-of-states mass is that of one band with both spins which would hold as many carriers.", "The moments are held in their order, which a real crystal may have lost at 300 K. Another order, even of nearly the same energy, can halve or double a heavy mass.", "These masses can depend strongly on the U, and with the same U two codes differed by a quarter in one of our tests. Real carriers in such a crystal may hop as small polarons, which are left out.", "Coordinates of k are in the reciprocal axes of the conventional cell.", "The remaining notes are on the crystal's structure and ground state.", "In our tests on oxides, the gap in r²SCAN with a U missed measured ones by 0.5 eV on average, and was about as often too wide as too narrow.", "r²SCAN+U can choose the wrong magnetic order, or give one to a crystal that really has none.", "With a U, an order of the d orbitals can distort a crystal far more than it really does."], "caution": "Some of these results are doubtful; see the notes after them.", "values": {"electron_mass_mₑ": 11, "electron_masses_by_direction_mₑ": {"at 14° from [101]": 8.2, "at 22° from c": 13, "along b": 15}, "electron_density_of_states_mass_mₑ": 7.9, "effective_density_of_conduction_states_at_300_K_per_cm3": 5.6e+20, "conduction_bottom_at": "zone-boundary point k = (0, 0.5, 0.5)", "distance_to_the_next_conduction_band_of_its_spin_eV": 0.0, "distance_to_the_conduction_bottom_of_the_other_spin_eV": 0.03, "hole_mass_mₑ": 30, "hole_masses_by_direction_mₑ": {"along b": 22, "at 14° from c": 34, "at 14° from the normal to the bc plane": 42}, "hole_density_of_states_mass_mₑ": 10, "effective_density_of_valence_states_at_300_K_per_cm3": 8e+20, "valence_top_at": "Γ", "distance_to_the_next_valence_band_of_its_spin_eV": 0.0, "distance_to_the_valence_top_of_the_other_spin_eV": 0.6}, "structure": {"cell": {"a": 7.709, "b": 5.515, "c": 5.655, "beta": 90.19}, "sites": [["Ce", "4e", 0.2501, 0.0102, 0.459], ["V", "2a", 0, 0, 0], ["V", "2b", 0.5, 0, 0], ["O", "4e", 0.0419, 0.2108, 0.7023], ["O", "4e", 0.25, 0.5784, 0.5181], ["O", "4e", 0.4574, 0.2016, 0.7134]], "relaxed_in": "r²SCAN+U (U = 1 eV on Ce and 1 eV on V)", "starting_structure": "a measured one from the Crystallography Open Database"}, "ground_state": {"method": "r²SCAN+U", "program": "dft", "energy_above_hull_meV_per_atom": 0, "magnetic_order": "ferrimagnetic", "kind_of_order_is_decided_in_this_method": false}, "notes_on_the_results": {"notes": ["The gap of these bands, 0.75 eV, is well under HSE06's, 2.68, but HSE06 can overstate the gaps of such compounds, so either may be the nearer.", "The conduction band may be cerium's 4f, which r²SCAN misplaces.", "The remaining notes are on the crystal's structure and ground state.", "The crystal's structure is within 0.1 Å of space group Pnma.", "The crystal's relaxation began in space group Pnma with 20 atoms in the primitive cell, and didn't keep that symmetry.", "One compound that might be among its lowest competing phases, Ce₁₆O₂₇ (from the Materials Project, space group P1, with 86 atoms in its primitive cell), went uncalculated, so the energy above the hull may be too low.", "Learned potentials relaxed some other structures of this formula and put them higher, and DFT didn't calculate them, so one may still be lower.", "The magnetic order is undecided, since the lowest states are too close to rank with confidence.", "The gap depends on the order: in r²SCAN+U and on the same k-points, another state, with opposed spins and no net moment, has a gap that is 0.10 eV wider."], "on_the_method": {"known_error": "We have no test on magnets or on bands as narrow as its electrons' and holes', whose masses depend strongly on the functional and the U, and whose real carriers often hop as small polarons."}}, "run_times": {"this_property": ["r²SCAN+U single point with band energies, 4 runs (20 atoms, 160 k-points, spin-polarised): from 2.2 min (bands at 110 k-points) to 2.9 min (bands at 320 k-points) on 16 vCPUs (AMD EPYC), summing to 10 min.", "BoltzTraP2, band interpolation and Boltzmann transport (20 atoms, 8 bands, 373 irreducible k-points): 5 s on 4 vCPUs (AMD EPYC).", "Together these used 2.8 vCPU-hours."]}}